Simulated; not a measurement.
{"formula": "Fe(H3PO4)2(H2PO4)2", "space_group": "P-1", "property": "magnetic ground state among collinear orders", "method": {"name": "r²SCAN+U+rVV10 (U = 2.5 eV on Fe)", "program": "dft", "known_error": "On oxides and halides with a U in our tests, it told rightly whether a magnet has a net moment or is an antiferromagnet in 158 of 184, missed measured ordered moments by 0.3 μB on average, and gave an order to 10 of 11 that really have none. Its competing phases and elements may have used any of our builds. Put on one zero, their energies agreed within 0.13 meV per atom in nine of ten, but about one magnetic run in fifty ended in another state."}, "notes": ["The moments are spins alone, and a site's is that within a sphere whose radius is about 0.4 of its atom's shortest bond.", "In our tests on oxides, the gap in r²SCAN with a U missed measured ones by 0.5 eV on average, and was about as often too wide as too narrow."], "caution": "Some of these results are doubtful; see the notes after them.", "structure": {"cell": {"a": 5.269, "b": 7.135, "c": 7.993, "alpha": 100.25, "beta": 97.14, "gamma": 92.13}, "sites": [["Fe", "1a", 0, 0, 0], ["H", "2i", 0.0119, 0.6331, 0.7539], ["H", "2i", 0.2347, 0.1339, 0.5787], ["H", "2i", 0.3418, 0.3208, 0.9625], ["H", "2i", 0.3648, 0.9116, 0.2663], ["H", "2i", 0.4001, 0.42, 0.362], ["P", "2i", 0.0477, 0.3269, 0.7488], ["P", "2i", 0.4329, 0.8269, 0.7697], ["O", "2i", 0.0958, 0.4941, 0.2816], ["O", "2i", 0.1131, 0.2337, 0.5675], ["O", "2i", 0.1134, 0.8093, 0.1782], ["O", "2i", 0.1613, 0.8212, 0.8146], ["O", "2i", 0.2996, 0.3982, 0.8697], ["O", "2i", 0.3547, 0.1692, 0.0836], ["O", "2i", 0.4428, 0.6487, 0.6247], ["O", "2i", 0.4694, 0.0084, 0.6865]], "relaxed_in": "r²SCAN+U+rVV10 (U = 2.5 eV on Fe)", "starting_structure": "a guess, made by putting other elements into another crystal's structure, and relaxing or resizing it with learned potentials"}, "values": {"magnetic_order": "ferromagnetic", "kind_of_order_is_decided_in_this_method": false, "net_moment_μB_per_formula_unit": 4.0, "magnetisation_T": 0.16, "site_moments_μB": {"Fe": 3.48}, "list_of_orders": [{"order": "spins opposed in all of the Fe–Fe pairs at 5.27 Å, all at 7.14 Å and none at 7.99 Å", "energy_meV_per_magnetic_atom": -0.7}, {"order": "spins opposed in all of the Fe–Fe pairs at 5.27 Å, all at 7.14 Å and all at 7.99 Å", "energy_meV_per_magnetic_atom": -0.7}, {"order": "spins opposed in all of the Fe–Fe pairs at 5.27 Å, none at 7.14 Å and all at 7.99 Å", "energy_meV_per_magnetic_atom": -0.6}, {"order": "spins opposed in all of the Fe–Fe pairs at 5.27 Å, none at 7.14 Å and none at 7.99 Å", "energy_meV_per_magnetic_atom": -0.6}, {"order": "parallel spins", "energy_meV_per_magnetic_atom": 0}]}, "ground_state": {"method": "r²SCAN+U+rVV10", "program": "dft", "energy_above_hull_meV_per_atom": 0}, "notes_on_the_results": {"notes": ["By their coarse meshes of k-points, the list's energies can be several meV off.", "The lowest orders that were compared lie within 1 meV per magnetic atom of each other, so in this method the crystal would order only below about 10 K, if at all, unless other pairs of spins couple more strongly.", "The magnetic order is undecided, since the lowest states are too close to rank with confidence. One of them has opposed spins and no net moment, and the values are for another.", "No state is clearly lower than this one, of those found from nine collinear starts. The list's distances and energies, per Fe, are from rougher runs with fewer k-points, on the structure relaxed from parallel spins. With the full k-points, and relaxed only where that promised a gain, the best other state lies 0.7 meV per Fe lower. That is so slight that parallel spins are shown by convention. The list leaves out further states, from 0.0 up.", "The electrons with a U may settle in several states, and this is the lowest that a search found in this cell."]}}